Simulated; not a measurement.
{"formula": "BaSrBr4", "space_group": "R-3m", "property": "band gap", "method": {"name": "HSE06, without phonons or spin–orbit coupling, but for the values that name the coupling", "program": "dft"}, "notes": ["Coordinates of k are in the reciprocal axes of the conventional cell."], "values": {"band_gap_eV": 5.54, "gap_type": "indirect", "valence_top_at": "zone-boundary point k = (0, 0.5, 1)", "conduction_bottom_at": "Γ", "least_direct_gap_eV": 5.7, "least_direct_gap_at": "zone-boundary point k = (0, 0.5, 1)", "band_gap_with_spin_orbit_eV": 5.53}, "structure": {"cell": {"a": 5.318, "c": 25.943}, "sites": [["Ba", "3a", 0, 0, 0], ["Sr", "3b", 0, 0, 0.5], ["Br", "6c", 0, 0, 0.1284], ["Br", "6c", 0, 0, 0.3784]], "relaxed_in": "r²SCAN+rVV10", "starting_structure": "a calculated one from the Alexandria database"}, "ground_state": {"method": "r²SCAN+rVV10", "program": "dft", "energy_above_hull_meV_per_atom": 30, "band_gap_eV": 4.9, "magnetic_order": "none"}, "notes_on_the_results": {"notes": ["The gap with spin–orbit coupling is HSE06's, less the 0.01 eV that the coupling takes from the gap in r²SCAN on this structure."], "on_the_method": {"known_error": "In our tests on ten ionic halides to which it gave 4 to 6 eV, HSE06 was 1.1 to 2.6 eV narrower than the measured band gap."}}, "run_times": {"this_property": ["HSE06 single point with band energies (6 atoms, 36 k-points, bands at 1 k-point): 6 s on 16 vCPUs (Intel Xeon).", "r²SCAN single point, 2 runs (6 atoms): 5 s (49 k-points) and 7 s (196 k-points) on 4 vCPUs (Intel Xeon).", "r²SCAN single point with band energies, 2 runs (6 atoms, 49 k-points): 6 s (bands at 8 k-points) and 10 s (bands at 36 k-points) on 4 vCPUs (Intel Xeon).", "r²SCAN+SOC single point with band energies (6 atoms, 49 k-points, with a search for the band edges over many further k-points): 13 s on 16 vCPUs (Intel Xeon).", "Together these used 6.9 vCPU-minutes.", "Of these, the runs added for a study of the band edges with spin–orbit coupling (methods run: r²SCAN, r²SCAN+SOC) used 5.3 vCPU-minutes.", "A calculation may also rest on runs that weren't added for it."]}}